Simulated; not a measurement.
{"formula": "LaFe2PaO8", "space_group": "I-4m2", "property": "relaxed structure and formation energy", "method": {"name": "r²SCAN+U (U = 2.5 eV on Fe)", "program": "dft", "known_error": "On oxides and halides with a U in our tests, it missed measured formation enthalpies by 0.03 eV per atom and volumes by 1% on average."}, "notes": ["A learned potential took the relaxation's first steps, and DFT finished it. No distortion of lower symmetry was looked for, except any that an order of spins or orbitals brings, so the crystal may be unstable against one.", "The values with spin–orbit coupling rest on a further run, with no atom moved and the spins started along c. All the others leave it out. With Pa to Cm we haven't tested the coupling's effect on the formation energy against measurement, and it can differ much between functionals and between programs.", "The hull is built from a list of measured and predicted phases of these elements, in the same method. Most of those were relaxed by a learned potential and then loosely by DFT, which in a few left the potential's cell as it was.", "The energies of the metals with a U, and of O₂, F₂ and Cl₂, each have a shift that is fitted to measured formation enthalpies.", "A label such as Fe1 counts that element's sites, in the structure's order.", "Our list of phases has no other structure of this formula, so none was compared.", "Few compounds of Pa have been made, so a missing competing phase is likelier than usual.", "Protactinium has no stable isotope, so this crystal is radioactive.", "Its gap is called direct or indirect in the zone of the magnetic cell, which is twice as large as the crystal's primitive cell and folds its bands.", "In our tests on oxides, the gap in r²SCAN with a U missed measured ones by 0.5 eV on average, and was about as often too wide as too narrow.", "With spin–orbit coupling a gap in r²SCAN+U is usually too narrow, so it needn't be nearer the real one than the gap without.", "r²SCAN+U can choose the wrong magnetic order, or give one to a crystal that really has none."], "caution": "Some of these results are doubtful; see the notes after them.", "structure": {"cell": {"a": 7.164, "c": 6.637}, "sites": [["La", "2a", 0, 0, 0], ["Fe", "2b", 0, 0, 0.5], ["Fe", "2c", 0, 0.5, 0.25], ["Pa", "2d", 0, 0.5, 0.75], ["O", "8i", 0.2004, 0, 0.3143], ["O", "8i", 0.331, 0, 0.9304]], "relaxed_in": "r²SCAN+U (U = 2.5 eV on Fe)", "before_relaxation": {"source": "a calculated one from the Alexandria database", "space_group": "I-4m2", "cell": {"a": 7.222, "c": 6.684}, "sites": [["La", "2a", 0, 0, 0], ["Fe", "2b", 0, 0, 0.5], ["Fe", "2c", 0, 0.5, 0.25], ["Pa", "2d", 0, 0.5, 0.75], ["O", "8i", 0.2, 0, 0.3135], ["O", "8i", 0.3292, 0, 0.9352]]}}, "values": {"formation_energy_eV_per_atom": -2.56, "energy_above_hull_meV_per_atom": 193, "band_gap_eV": 0.72, "gap_is_direct": false, "least_direct_gap_eV": 0.92, "density_g_per_cm3": 5.94, "volume_Å3_per_atom": 14.19, "magnetic_order": "antiferromagnetic", "kind_of_order_is_decided_in_this_method": true, "net_moment_μB_per_formula_unit": 0.0, "formation_energy_with_spin_orbit_eV_per_atom": -2.569, "band_gap_with_spin_orbit_eV": 0.61, "dimensions_of_bonding": 3, "is_polar": false, "nearest_neighbours_Å": {"Fe–O": 1.7, "Pa–O": 2.19, "La–O": 2.42}, "neighbours": {"La": "8 O (4 at 2.42 and 4 at 2.53 Å) [distorted LaO₈ triangular dodecahedron]", "Fe1": "4 O at 1.89 Å [FeO₄ tetrahedron, angles 99 to 115°]", "Fe2": "4 O at 1.70 Å [FeO₄ tetrahedron, angles 91 to 120°]", "Pa": "8 O (4 at 2.19 and 4 at 2.44 Å)", "O1": "1 Fe at 1.89 Å, 1 Pa at 2.19 Å and 1 La at 2.53 Å", "O2": "1 Fe at 1.70 Å, 1 La at 2.42 Å and 1 Pa at 2.44 Å"}, "shortest_distances_of_other_pairs_Å": {"La–Fe": 3.32, "Fe–Pa": 3.32, "La–Pa": 3.95, "Fe–Fe": 3.95}, "lowest_mixture_of_other_formulas": [{"formula": "LaPaO4", "space_group": "R-3m", "share_of_atoms": 0.5, "formation_energy_eV_per_atom": -4.086, "structure_is_by_analogy": true}, {"formula": "Fe2O3", "space_group": "R-3c", "share_of_atoms": 0.417, "formation_energy_eV_per_atom": -1.703, "structure_is_from": "the Materials Project"}, {"formula": "O2", "share_of_atoms": 0.083}], "energy_above_that_mixture_meV_per_atom": 193}, "notes_on_the_results": {"notes": ["Through its 8 O, La shares edges with 2 Fe and 4 Pa, and corners with 4 Fe. Through its 4 O, Fe1 shares edges with 2 La, and corners with 4 Pa. Through its 4 O, Fe2 shares edges with 2 Pa, and corners with 4 La. Through its 8 O, Pa shares edges with 4 La and 2 Fe, and corners with 4 Fe.", "The formation energy is relative to double hcp La, Fe's fitted energy, tetragonal Pa and O₂'s fitted energy.", "Occupations of the d shells' natural orbitals, out of 1 for each spin, with U = 2.5 eV on Fe: Fe1, majority 0.99 × 5 and minority 0.22 × 2, 0.18, 0.13, 0.12; Fe2, majority 0.99 × 3, 0.66, 0.65 and minority 0.42, 0.41, 0.31, 0.27, 0.26.", "The electrons with a U may settle in several states, and this is the lowest that a search found in this cell."]}, "run_times": {"relaxation_and_ground_state": ["The learned potential PET-OMat, first guess at the structure, which DFT may not use (12 atoms): 8 s on 4 vCPUs (AMD EPYC).", "r²SCAN+U single point, 15 runs: from 34 s (12 atoms, 5×5×5 k-mesh, light settings) to 2.7 min (24 atoms, 48 k-points, spin-polarised, light settings) on 4 vCPUs (Intel Xeon), summing to 20 min.", "r²SCAN+U single point, 8 runs (spin-polarised): from 20 s (24 atoms, 48 k-points, light settings) to 1.9 min (24 atoms, 108 k-points) on 16 vCPUs, summing to 10 min.", "r²SCAN+U search for the lowest filling of the orbitals, 2 runs (spin-polarised, light settings): 25 s (12 atoms, 3×3×3 k-mesh) and 53 s (24 atoms, 9 k-points) on 4 vCPUs (Intel Xeon).", "r²SCAN+U relaxation, 2 runs (spin-polarised): 55 s (12 atoms, 5×5×5 k-mesh, 6 steps) and 4.5 min (24 atoms, 63 k-points, 5 steps) on 16 vCPUs (Intel Xeon).", "r²SCAN+U relaxation (12 atoms, 5×5×5 k-mesh, 8 steps): 3.4 min on 4 vCPUs (Intel Xeon).", "r²SCAN+U single point with band energies, 4 runs (24 atoms, spin-polarised): from 27 s (32 k-points, bands at 12 k-points) to 3.6 min (108 k-points, bands at 61 k-points) on 16 vCPUs, summing to 7.5 min.", "r²SCAN+U+SOC single point with band energies, 2 runs (24 atoms, 32 k-points): 6.5 min (bands at 12 k-points) and 52 min (with a search for the band edges over many further k-points) on 16 vCPUs (Intel Xeon).", "Together these used 23 vCPU-hours."]}}